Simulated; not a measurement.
{"formula": "Cs3Ce2ZrS6", "space_group": "C2/m", "property": "electric field gradients and quadrupole couplings", "method": {"name": "r²SCAN+rVV10", "program": "dft", "known_error": "In our tests on 74 crystals, none a known magnet or with a U, 83 quadrupole couplings lay typically 10% from the measured ones, but small ones can be far off, and in four salts with nearly degenerate d orbitals Fe's Mössbauer splittings were mostly 1.6 to 3 times too large."}, "notes": ["The gradients are for atoms at rest. Vzz is the tensor's principal value of largest size. A coupling is the size of eQVzz/h, for the isotope's tabulated quadrupole moment Q (Stone, IAEA, INDC(NDS)-0833, 2021). A site's number counts its element's sites in the structure's order.", "Spin–orbit coupling is left out, which can move the gradients at and beside Ce. In our tests it moved some heavy elements' by next to nothing, and Bi's in Bi₂Se₃ by over half.", "The gradients are those of the magnetic state, whose order, uneven filling of the orbitals or slight distortion can give a site a gradient or an asymmetry that the structure's symmetry forbids. Where it makes a site's atoms differ, the largest is given. An NQR line leaves out the hyperfine field of that order, which would split it.", "The remaining notes are on the crystal's structure and ground state.", "r²SCAN leaves the 4f electron of trivalent Ce at the Fermi level, which can make an insulator a metal. A partly filled 4f shell has several states in r²SCAN, and a calculation can end in one that is up to 0.1 eV per atom above the lowest.", "r²SCAN+rVV10 can give a metal moments that are too large, or that the real one lacks, and can choose the wrong order."], "caution": "Some of these results are doubtful; see the notes after them.", "values": {"sites": {"Cs1": {"Vzz_1e21_V_per_m2": -17.2, "asymmetry": 0.04, "isotope": "133Cs", "quadrupole_coupling_size_MHz": 1.42, "highest_NQR_line_MHz": 0.305}, "Cs2": {"Vzz_1e21_V_per_m2": -16.5, "asymmetry": 0.02, "isotope": "133Cs", "quadrupole_coupling_size_MHz": 1.37, "highest_NQR_line_MHz": 0.293}, "Ce": {"Vzz_1e21_V_per_m2": null}, "Zr": {"Vzz_1e21_V_per_m2": 0.6, "asymmetry": 0.82, "isotope": "91Zr", "quadrupole_coupling_size_MHz": 2.57, "highest_NQR_line_MHz": 0.701}, "S1": {"Vzz_1e21_V_per_m2": 2.09, "asymmetry": 0.08, "Vzz_axis": "towards a neighbouring Zr", "isotope": "33S", "quadrupole_coupling_size_MHz": 3.51, "highest_NQR_line_MHz": 1.76}, "S2": {"Vzz_1e21_V_per_m2": 2.08, "asymmetry": 0.03, "Vzz_axis": "towards a neighbouring Zr", "isotope": "33S", "quadrupole_coupling_size_MHz": 3.49, "highest_NQR_line_MHz": 1.75}}}, "structure": {"cell": {"a": 7.096, "b": 12.278, "c": 8.364, "beta": 106.44}, "sites": [["Cs", "2a", 0, 0, 0], ["Cs", "4g", 0, 0.3296, 0], ["Ce", "4h", 0, 0.1666, 0.5], ["Zr", "2d", 0, 0.5, 0.5], ["S", "4i", 0.2534, 0, 0.6861], ["S", "8j", 0.2163, 0.3455, 0.6845]], "relaxed_in": "r²SCAN+rVV10", "starting_structure": "a calculated one from the Alexandria database"}, "ground_state": {"method": "r²SCAN+rVV10", "program": "dft", "energy_above_hull_meV_per_atom": 59, "magnetic_order": "antiferromagnetic", "kind_of_order_is_decided_in_this_method": false}, "notes_on_the_results": {"notes": ["In 10²¹ V/m², Vzz comes out as +4.86 (asymmetry 0.06) at Ce. That isn't given as a value, since the f shell may be partly filled, and this calculation can't be relied on for which of its orbitals are filled.", "By Löwdin's projections, S1's p orbital along the axis of Vzz holds 1.56 electrons, and the two across it 1.58 each on average; S2's p orbital along the axis of Vzz holds 1.56 electrons, and the two across it 1.58 each on average. These counts move charge from anions to cations, so they compare only between sites with like neighbours, and to about 0.03 electron. In our tests an imbalance of under 0.2 electron followed the gradient poorly.", "At Cs1, Cs2 and Zr, a coarser mesh of k-points may change the gradient by up to a quarter, or by 0.04 × 10²¹ V/m² where it is small.", "Where the asymmetry is near 1, Vzz's sign and axis say little.", "The remaining notes are on the crystal's structure and ground state.", "The magnetic order is undecided, since the states that were compared may fill their orbitals differently."]}, "run_times": {"this_property": ["r²SCAN+rVV10 single point with electric field gradients, with its SCF unconverged, 4 runs (24 atoms, spin-polarised): from 12 min (144 k-points) to 1.8 h (315 k-points) on 16 vCPUs (Intel Xeon), summing to 3.8 h.", "r²SCAN+rVV10 single point with electric field gradients, 2 runs (24 atoms, spin-polarised): 27 min (144 k-points) and 58 min (315 k-points) on 32 vCPUs (Intel Xeon).", "r²SCAN+rVV10 single point, with its SCF unconverged (24 atoms, 144 k-points, spin-polarised): 24 min on 16 vCPUs (Intel Xeon).", "r²SCAN+rVV10 single point (24 atoms, 144 k-points, spin-polarised): 27 min on 32 vCPUs (Intel Xeon).", "Together these used 127 vCPU-hours."]}}